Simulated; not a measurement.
{"formula": "BaYAgSeS2", "space_group": "Cmcm", "property": "orbital make-up of the electronic states", "method": {"name": "r²SCAN+rVV10, with Löwdin's projections of the states", "program": "our DFT code", "known_error": "In our tests on 61 crystals, our DFT code and VASP agreed within 0.05 eV on a centre and 1 point on a share nine times in ten, but another choice of orbitals often changes a share by 10 to 60% of itself, and typically moves a centre by 0.1 eV, or by 0.3 for an early metal's d and 0.7 for a metal's p."}, "notes": ["Our DFT code projects the states on free atoms' orbitals, made orthogonal by Löwdin's method, and our own script averages over energy, so counts and shares are approximate.", "A shell's centre is the mean energy of the middle 80% of its filled states, over all its element's atoms, and its marks are the means around their 10% and 90% points. Its count includes its share of the bonds, so a formally empty shell has one too.", "Energies are from the valence-band top, and states are counted down to −12 eV, or −17 for Ba 5p, Y 4d, Se 4p and S 3p. A shell may have gaps between its marks, so its centre is a mean and needn't be a level. Weight in a distant band can pull a mark far out, and the centre too.", "The shares of the highest filled and the lowest empty state are means over any states that are degenerate with them. Those within 0.3 eV can differ, since a flatter band nearby can outweigh that state.", "The rest of the states lies in shells that aren't named, such as most elements' outer s, or in no orbital, as between the atoms. Most metals' empty p shells aren't projected on, so their neighbours' counts and shares take in part of that weight.", "The empty d shell of Ba is projected on for the shares, and not for the counts.", "The d shells of Ba and Y are wide enough to take in part of the neighbours' states, so their weight in the filled states can be too high.", "These states are calculated without spin–orbit coupling, which would split Ba 5p and Se 4p.", "The remaining notes are on the crystal's structure and ground state.", "r²SCAN+rVV10 puts Cu's and Ag's filled d levels too high, so such a compound's gap is typically 0.6 to 1.1 eV too narrow, and can close."], "structure": {"cell": {"a": 4.138, "b": 13.875, "c": 10.542}, "sites": [["Ag", "4c", 0, 0.4679, 0.25], ["Ba", "4c", 0, 0.7575, 0.25], ["Y", "4a", 0, 0, 0], ["Se", "4c", 0, 0.0836, 0.25], ["S", "8f", 0, 0.3688, 0.0524]], "relaxed_in": "r²SCAN+rVV10", "starting_structure": "a calculated one from the Open Quantum Materials Database"}, "values": {"filled_shells": {"Ag 4d": {"electrons_per_atom": 9.8, "centre_eV": -3.96, "lower_mark_eV": -4.7, "upper_mark_eV": -1.5}, "Ba 5p": {"electrons_per_atom": 6.0, "centre_eV": -12.72, "lower_mark_eV": -13.5, "upper_mark_eV": -11.8}, "Y 4d": {"electrons_per_atom": 1.8, "centre_eV": null, "lower_mark_eV": null, "upper_mark_eV": -1.2}, "Se 4p": {"electrons_per_atom": 5.0, "centre_eV": -2.47, "lower_mark_eV": -4.6, "upper_mark_eV": -0.6}, "S 3p": {"electrons_per_atom": 5.0, "centre_eV": -2.17, "lower_mark_eV": -4.1, "upper_mark_eV": -0.8}}, "shares_within_0.3_eV_of_the_valence_band_top_percent": {"Se 4p": 42, "S 3p": 36, "Ag 4d": 16, "Ba 5d": 3, "Y 4d": 2, "the rest": 2}, "shares_within_0.3_eV_of_the_conduction_band_bottom_percent": {"Y 4d": 47, "Ba 5d": 37, "S 3p": 4, "Ag 4d": 3, "Se 4p": 1, "the rest": 8}, "shares_of_the_highest_filled_state_percent": {"Se 4p": 47, "S 3p": 35, "Ag 4d": 15, "Ba 5d": 3, "the rest": 1}, "shares_of_the_lowest_empty_state_percent": {"Y 4d": 46, "Ba 5d": 37, "Ag 4d": 4, "S 3p": 3, "Se 4p": 1, "the rest": 8}}, "ground_state": {"method": "r²SCAN+rVV10", "program": "our DFT code", "energy_above_hull_meV_per_atom": 40, "magnetic_order": "none"}, "notes_on_the_results": {"notes": ["Part of Y 4d lies far down, among the s bands, which pull its lower mark down to −11.3 eV, and can pull its centre too, which comes out at −3.38 eV, so neither is given as a value.", "The highest energy at which Ba 5p holds most of the states is −12.47 eV, with no empty range between that and the next filled states."]}, "run_times": {"this_property": ["Our DFT code, r²SCAN+rVV10 single point with density of states, 2 runs (12 atoms, 147 k-points, 1,176-point k-mesh for the density of states): 48 to 54 s each on 16 vCPUs.", "Of these, the runs added for the analysis of the shells (methods run: r²SCAN+rVV10) used 14 vCPU-minutes.", "Of these, the runs added for the analysis of the band edges (methods run: r²SCAN+rVV10) used 13 vCPU-minutes.", "A calculation may also rest on runs that weren't added for it."]}}